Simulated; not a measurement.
{"property": "core-level binding energies and their shifts (XPS)", "surface": "bare Mo(110)", "species": "Ti(NMe2)4 (tetrakis(dimethylamido)titanium), adsorbed whole. Its Ti is bonded to 1 Mo of the surface; 3 of its N are each bonded to 1 Mo of the surface.", "structure_from": "r²SCAN+rVV10 in our DFT code relaxed it, after a search with a learned potential. It's the lowest structure found in which the adsorbate stays whole, and its reactions, which may lead lower, weren't searched for. In that functional it lies at -3.53 eV from the clean slab and the free adsorbate.", "series": ["Core levels after adsorption of compounds of Ti on bare Mo(110), changing the ligands", "Core levels after adsorption of the compounds M(NMe2)4 on bare Mo(110), changing the central atom M", "Core levels after adsorption of Ti(NMe2)4 on the close-packed faces of bare metals, changing the metal", "Core levels after adsorption of Ti(NMe2)4 on the metals, nitrides and oxides that meet in selective deposition, changing the surface"], "slab": "The slab was cut from the bulk crystal, with 4 atomic layers. The lowest 2 are held at the bulk's places. Here its cell has 64 Mo, Ti, 8 C, 4 N and 24 H in all, on 1.12 nm², which makes 0.89 of the added species per nm².", "definition": "A binding energy is the energy that takes one electron out of that atom's core shell, with the other electrons relaxed and the nuclei held, as in the main line of an X-ray photoelectron spectrum (XPS). It counts from the Fermi level. For a shift from a gas, the clean face's work function is added. A shift is this line less the other, so that a positive one is a higher binding energy. Its initial-state part is the change in the depth of the shell's Kohn–Sham level without a hole, and its final-state part is the rest, which is negative where the hole is better screened. Satellites, multiplets and vibrations are left out.", "method": "Plane-wave PAW DFT in VASP 6.6.1, in r²SCAN, RPBE and PBEsol, all on that one structure, with a cutoff of 450 eV, real-space projectors, Gaussian smearing of 0.15 eV, a Γ-centred 3×3 mesh, and the Coulomb kernel cut off across the vacuum. The PAW files are Mo_sv, Ti_sv, C, N_GW and H. Each energy is the difference of two self-consistent total energies, with and without the hole (ΔSCF). The hole is spherical and has no spin, and the rest of the core is frozen. The runs have no spin. The electron goes to the Fermi level. Our own classical correction, for a charge and its mirror image with the calculated dipole, takes out the repulsion of the hole's periodic images. Charges are Bader's, from critic2, and count the hole's own. They're only a rough guide to a shift, since a hole makes its atom's basin swell, and the border between two atoms of one element moves easily. So a species' gain of Bader electrons overstates what the hole draws from the slab, most of all where its atom is bonded to the surface. A bond here is a distance within about 0.4 Å of the sum of two covalent radii.", "scale": "The calculation gives only differences, so each functional is made to match one measured line of each element, which no shift depends on: Ti 2p3/2 at 453.8 eV from the Fermi level in titanium (as given by the X-Ray Data Booklet); N 1s at 405.52 eV in NH3 gas (as given by Jana and Herbert, 2023); C 1s at 290.84 eV in CH4 gas (as given by Wang and Chong, 2025); Mo 3d5/2 at 227.9 eV from the Fermi level in molybdenum (as given by the X-Ray Data Booklet).", "known_errors": "Our lab check was on faces of metals, clean and with atoms or small molecules. r²SCAN missed 19 measured shifts of the substrate's own top atoms by 0.07 eV on average, or 20% of their mean size (RPBE by 0.06 eV and PBEsol by 0.06 eV), and by 0.1 at most, and had the right sign in 15 of the 15 of 0.2 eV or more. It missed 34 binding energies by 0.20 eV on average, or 0.05% (RPBE by 0.26 eV and PBEsol by 0.27 eV), and by 0.7 at most. In a change of those from one species or surface to another it missed by 0.29 eV, or 23% of the changes' mean size. That met our own marks. It had no case like this one, with such a species on this sort of substrate, so these values' errors may be larger. A transition metal's own line in a compound is less sure: r²SCAN missed 6 measured shifts of Ti, Cr, Fe and Co between gases by 0.45 eV on average, or 18% (HSE06 by 0.30 eV). The scale of Ti is set in a metallic crystal, and carries over to other materials less well. On such scales r²SCAN's binding energies of gases were off from measurements by -0.1 to +0.1 eV for Sn, -1.2 to -0.3 eV for Ti, -1.1 to -0.3 eV for Cr, +0.3 to +0.4 eV for Fe and +0.2 to +0.9 eV for Co (at most 0.3%), and no other element was tested. A distance between such a line and another element's has that error too, and shifts between like compounds should be surer. On the molecules by which we chose the PAW files, r²SCAN's shifts differed on average from those of all-electron PySCF, whose whole core relaxes, by 0.09 eV for Ti (3%; 3 molecules; 0.10 eV in the final-state part alone), 0.04 eV for N (1%; 8 molecules; 0.02 eV in the final-state part alone), 0.05 eV for C (1%; 10 molecules; 0.03 eV in the final-state part alone) and 0.17 eV for Mo (3%; 4 molecules; 0.04 eV in the final-state part alone). In tests on Al, Cu or Ru, a line moved by 0.02 eV on average and 0.07 at most with the holes twice as far apart, at the same coverage (6 holes, in PBEsol); by 0.01 eV on average and 0.02 at most with a finer k-mesh (6 holes, in PBEsol); by 0.04 eV on average and 0.14 at most with a cutoff of 600 eV and exact projectors (6 holes, in r²SCAN). At the top of a tall species the holes' distance moved one by 0.11 eV. No thicker slab of a metal was tested. No shift of a surface species from a free molecule was checked against measurements, and such a one also has the error of the face's vacuum level. The lines are for this coverage, and include the field of the species in the other cells. In three PBEsol tests outside metals, a quarter of the coverage moved a line by 0.14 to 0.37 eV, or 14 to 27% of the species' change to the vacuum level. A line also depends on its structure: bonds 0.02 Å shorter moved one molecule's Hf 4f by 0.22 eV.", "substrate": {"about": "Its own lines are of a hole in a supercell of 64 atoms of the bulk crystal, at the slab's calculated lattice. The scales' crystals have lattices of their own, so even a pure metal's line can differ a little from the one that sets its scale.", "binding_energy_eV": {"Mo 3d5/2": {"r²SCAN": 227.9, "RPBE": 227.9, "PBEsol": 227.9}}, "clean_face's_work_function_eV": {"r²SCAN": 4.63, "RPBE": 4.45, "PBEsol": 4.74}, "work_function_with_the_species_in_r²SCAN_eV": 3.04}, "lines": [{"line": "Ti 2p3/2", "atom": "Ti1", "which_is": "Ti in Ti(NMe2)4, bonded to 4 N, and to Mo of the surface", "atoms_like_it_with_itself": 1, "bond_lengths_ang": {"N": [1.96, 2.07, 2.07, 2.12], "surface Mo": [2.85]}, "height_over_the_clean_face's_outermost_heavy_atom_ang": 2.6, "doubt": "So cases with and without spin compare poorly.", "binding_energy_eV": {"RPBE": 454.76, "PBEsol": 454.73}, "shifts": [{"from": "free Ti(NMe2)4's Ti bonded to 4 N", "eV": {"RPBE": -1.19, "PBEsol": -0.83}, "initial-state_part_in_r²SCAN_eV": 1.85, "final-state_part_in_r²SCAN_eV": -3.0}], "in_r²SCAN": {"bader_charge_without_and_with_the_hole_e": [1.82, 1.43], "correction_for_the_hole's_images_already_included_eV": 0.0}}, {"line": "N 1s", "atom": "N2", "which_is": "N in Ti(NMe2)4, bonded to 2 C and Ti, and to Mo of the surface", "atoms_like_it_with_itself": 3, "bond_lengths_ang": {"C": [1.46, 1.47], "Ti": [2.07], "surface Mo": [2.25]}, "height_over_the_clean_face's_outermost_heavy_atom_ang": 2.4, "binding_energy_eV": {"r²SCAN": 398.64, "RPBE": 398.64, "PBEsol": 398.79}, "shifts": [{"from": "free Ti(NMe2)4's N bonded to 2 C and Ti", "eV": {"r²SCAN": 0.44, "RPBE": 0.32, "PBEsol": 0.53}, "initial-state_part_in_r²SCAN_eV": 2.52, "final-state_part_in_r²SCAN_eV": -2.08}], "in_r²SCAN": {"bader_charge_without_and_with_the_hole_e": [-1.27, -1.22], "species'_gain_of_bader_electrons_with_the_hole": 0.65, "range_of_the_like_atoms'_initial-state_shifts_from_this_one_eV": [0.0, 0.14], "correction_for_the_hole's_images_already_included_eV": -0.01}}, {"line": "C 1s", "atom": "C3", "which_is": "C in Ti(NMe2)4, bonded to 3 H and N", "atoms_like_it_with_itself": 8, "bond_lengths_ang": {"H": [1.09, 1.1, 1.1], "N": [1.45]}, "height_over_the_clean_face's_outermost_heavy_atom_ang": 5.2, "doubt": "With a hole in every cell the work function is under 2 eV, so the species probably draws too many electrons. In one such test, putting the holes twice as far apart cut those by 30%, and the line by 0.11 eV. The hole draws much of an electron from the slab, although it lies over 4 Å above the surface. That state may be weak in a spectrum, whose main line would then lie higher.", "binding_energy_eV": {"r²SCAN": 286.29, "RPBE": 286.18, "PBEsol": 286.18}, "shifts": [{"from": "free Ti(NMe2)4's C bonded to 3 H and N (the mean of 8 such atoms, at 290.83 eV in r²SCAN, which lie from 290.77 to 290.88)", "eV": {"r²SCAN": 0.09, "RPBE": -0.12, "PBEsol": 0.12}, "initial-state_part_in_r²SCAN_eV": 1.69, "final-state_part_in_r²SCAN_eV": -1.6}], "in_r²SCAN": {"bader_charge_without_and_with_the_hole_e": [0.32, -0.74], "species'_gain_of_bader_electrons_with_the_hole": 0.76, "range_of_the_like_atoms'_initial-state_shifts_from_this_one_eV": [-0.16, 0.34], "correction_for_the_hole's_images_already_included_eV": -0.1}}, {"line": "N 1s", "atom": "N4", "which_is": "N in Ti(NMe2)4, bonded to 2 C and Ti", "atoms_like_it_with_itself": 1, "bond_lengths_ang": {"C": [1.44, 1.45], "Ti": [1.96]}, "height_over_the_clean_face's_outermost_heavy_atom_ang": 4.6, "doubt": "With a hole in every cell the work function is under 2 eV, so the species probably draws too many electrons. In one such test, putting the holes twice as far apart cut those by 30%, and the line by 0.11 eV. The hole draws much of an electron from the slab, although it lies over 4 Å above the surface. That state may be weak in a spectrum, whose main line would then lie higher.", "binding_energy_eV": {"r²SCAN": 398.02, "RPBE": 397.99, "PBEsol": 398.16}, "shifts": [{"from": "free Ti(NMe2)4's N bonded to 2 C and Ti", "eV": {"r²SCAN": -0.18, "RPBE": -0.33, "PBEsol": -0.09}, "initial-state_part_in_r²SCAN_eV": 1.59, "final-state_part_in_r²SCAN_eV": -1.77}], "in_r²SCAN": {"bader_charge_without_and_with_the_hole_e": [-1.23, -1.18], "species'_gain_of_bader_electrons_with_the_hole": 0.78, "correction_for_the_hole's_images_already_included_eV": -0.1}}, {"line": "Mo 3d5/2", "atom": "Mo5", "which_is": "surface Mo bonded to 10 Mo, and to N and Ti of the species", "atoms_like_it_with_itself": 1, "bond_lengths_ang": {"Mo": "2.68 to 3.20", "species N": [2.23], "species Ti": [2.85]}, "height_over_the_clean_face's_outermost_heavy_atom_ang": 0.2, "binding_energy_eV": {"r²SCAN": 227.73, "RPBE": 227.72, "PBEsol": 227.72}, "shifts": [{"from": "the substrate's own line", "eV": {"r²SCAN": -0.16, "RPBE": -0.18, "PBEsol": -0.18}, "initial-state_part_in_r²SCAN_eV": -0.09, "final-state_part_in_r²SCAN_eV": -0.07}], "in_r²SCAN": {"bader_charge_without_and_with_the_hole_e": [0.11, -0.34], "correction_for_the_hole's_images_already_included_eV": 0.0}}, {"line": "Mo 3d5/2", "atom": "Mo6", "which_is": "surface Mo bonded to 10 Mo, and to N of the species", "atoms_like_it_with_itself": 2, "bond_lengths_ang": {"Mo": "2.68 to 3.20", "species N": [2.25]}, "height_over_the_clean_face's_outermost_heavy_atom_ang": 0.2, "binding_energy_eV": {"r²SCAN": 227.85, "RPBE": 227.83, "PBEsol": 227.83}, "shifts": [{"from": "the substrate's own line", "eV": {"r²SCAN": -0.05, "RPBE": -0.07, "PBEsol": -0.06}, "initial-state_part_in_r²SCAN_eV": 0.05, "final-state_part_in_r²SCAN_eV": -0.1}], "in_r²SCAN": {"bader_charge_without_and_with_the_hole_e": [0.19, -0.27], "correction_for_the_hole's_images_already_included_eV": 0.0}}], "agreement_of_the_functionals": {"shifts_whose_sign_they_agree_on": 3, "shifts_whose_sign_they_disagree_on": 1, "other_shifts_within_0.1_eV_of_zero_in_one_or_more": 2, "their_mean_span": "0.18 eV, or 52% of the shifts' mean size"}, "clean_face's_top_atoms'_binding_energies_in_r²SCAN_eV": ["Mo bonded to 10 Mo, 0.0 Å deep: 227.71", "Mo bonded to 14 Mo, 2.1 Å deep: 228.03"], "structure": {"about": "In Å, with z along the outward normal. The atoms with lines are numbered, and the rest of the species and the slab's nearest atoms follow.", "cell_ang": [[10.891, 0.0, 0.0], [-3.63, 10.268, 0.0], [0.0, 0.0, 23.0]], "atoms": ["Ti1 0.00 0.00 0.00", "N2 -1.84 -0.93 -0.20", "C3 -0.84 0.59 2.64", "N4 0.20 -0.14 1.94", "Mo5 1.19 -0.84 -2.45", "Mo6 -1.48 -0.90 -2.43", "C -1.89 -2.26 0.42", "C -3.04 -0.23 0.27", "H -1.80 -2.18 1.51", "H -2.85 -2.75 0.18", "H -1.10 -2.91 0.05", "H -3.95 -0.68 -0.17", "H -3.04 0.83 -0.01", "H -3.15 -0.32 1.36", "C 3.02 -0.71 0.08", "N 1.71 -1.21 -0.31", "C 1.68 -2.61 0.08", "H 3.84 -1.30 -0.43", "H 3.15 0.34 -0.15", "H 3.24 -0.86 1.15", "H 0.73 -3.09 -0.15", "H 1.89 -2.76 1.15", "H 2.51 -3.18 -0.43", "C -0.80 2.94 0.27", "N 0.26 2.05 -0.20", "C 1.49 2.54 0.42", "H -1.80 2.58 -0.01", "H -0.69 3.95 -0.16", "H -0.76 3.07 1.36", "H 2.37 2.01 0.05", "H 1.64 3.60 0.19", "H 1.44 2.42 1.52", "C 1.06 -0.74 2.93", "H 1.86 -1.31 2.46", "H 1.52 0.01 3.58", "H 0.50 -1.43 3.58", "H -1.54 1.08 1.95", "H -1.45 -0.07 3.29", "H -0.43 1.38 3.29", "Mo 2.15 -3.47 -2.61", "Mo 3.99 -0.87 -2.62", "Mo 0.36 1.70 -2.43", "Mo -4.23 -0.86 -2.62", "Mo 3.04 -5.99 -2.62", "Mo -0.60 -3.47 -2.65", "Mo -2.38 1.68 -2.65", "Mo 0.31 -2.14 -4.74", "Mo 2.12 0.43 -4.74", "Mo -2.40 -2.15 -4.75", "Mo 3.07 1.72 -2.65", "Mo -0.56 0.39 -4.75", "Mo -3.33 -3.45 -2.62", "Mo -5.12 -5.98 -2.62", "Mo -3.28 0.40 -4.73", "Mo 3.03 -2.14 -4.73", "Mo -6.01 -3.45 -2.61", "Mo 5.78 1.72 -2.63", "Mo 0.31 -6.02 -2.62"]}, "run_times": ["the ground state of a slab in VASP, in PBEsol and then RPBE and then r²SCAN (101 atoms): 6,025 s on 16 vCPUs (Intel Xeon).", "a core hole of a slab in VASP, in PBEsol and then RPBE and then r²SCAN, 6 runs (101 atoms): 2,433 to 3,910 s each on 16 vCPUs (AMD EPYC, Intel Xeon)."]}